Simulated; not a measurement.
{"formula": "Rb2LiLa(BO3)2", "space_group": "P2_1/c", "property": "surface energy and band edges", "of": {"face": "(0 0 1)", "terminations": ["2 O, with Rb at 0.28 Å beneath it as cut", "O, with B at 0.29 Å beneath it as cut"]}, "method": {"name": "r²SCAN on a slab", "program": "dft"}, "notes": ["The slab's two sides differ, so its energy and stress are their means, and any pair of numbers is in the order of the terminations.", "The slab is bare and stoichiometric. A learned potential (PET-OMat) chose its cut.", "The remaining notes are on the crystal's structure and ground state.", "The gap in r²SCAN is typically 20 to 30% too narrow, by our tests."], "caution": "Some of these results are doubtful; see the notes after them.", "values": {"mean_surface_energy_J_per_m2": null, "ionisation_energy_eV": null, "electron_affinity_eV": null}, "structure": {"cell": {"a": 7.233, "b": 9.775, "c": 10.201, "beta": 90.81}, "sites": [["Rb", "4e", 0.18, 0.0774, 0.0808], ["Rb", "4e", 0.2548, 0.0895, 0.4569], ["Li", "4e", 0.0583, 0.1544, 0.756], ["La", "4e", 0.3562, 0.7336, 0.2601], ["B", "4e", 0.1765, 0.7279, 0.0048], ["B", "4e", 0.3458, 0.0659, 0.7695], ["O", "4e", 0.087, 0.6817, 0.8939], ["O", "4e", 0.0873, 0.7172, 0.61], ["O", "4e", 0.1956, 0.5152, 0.2981], ["O", "4e", 0.3177, 0.2044, 0.7473], ["O", "4e", 0.3693, 0.7196, 0.0097], ["O", "4e", 0.4805, 0.5093, 0.7423]], "relaxed_in": "r²SCAN", "starting_structure": "a measured one from the Crystallography Open Database", "slab": {"atoms": 144, "thickness_A": 30.6, "surface_cell": {"a": 7.23, "b": 9.77, "gamma": 90.0}}}, "ground_state": {"method": "r²SCAN", "program": "dft", "energy_above_hull_meV_per_atom": 0, "magnetic_order": "none"}, "notes_on_the_results": {"notes": ["As cut, the slab has an electric field inside, from a polar cut or from charge that passes between its sides, and it wasn't relaxed. Another termination of this face needn't have one. Such a field tilts a slab's levels, and makes its energy depend on its thickness. So its figures are unreliable, and none is given as a value.", "The cut breaks 9.9 Rb–O (2.84 to 3.19 Å), 5.7 La–O (2.50 to 2.59 Å) and 2.8 Li–O (1.84 to 1.86 Å) bonds per nm², for the two new faces together."], "on_the_method": {"known_error": "None applies, since it gives no value."}}, "run_times": {"this_property": ["The learned potential PET-OMat, first guess at the structure, which DFT may not use (48 atoms): 18 s on 4 vCPUs (Intel Xeon).", "The learned potential PET-OMat, screening and relaxations of candidate slabs, 4 runs: from 4.0 min (at most 128 atoms, 1 face) to 20 min (at most 200 atoms, 7 faces) on 16 vCPUs (AMD EPYC), summing to 41 min.", "r²SCAN relaxation in a fixed cell, 6 runs (cell with vacuum): from 48 s (96 atoms, 6 k-points, 10 steps) to 2.7 min (240 atoms, 2 k-points, 7 steps) on 16 vCPUs, summing to 9.2 min.", "r²SCAN single point, 18 runs: from 7 s (48 atoms, 18 k-points) to 20 min (144 atoms, 48 k-points, cell with vacuum) on 16 vCPUs, summing to 52 min.", "r²SCAN single point with band energies, 4 runs: from 22 s (48 atoms, 12 k-points, bands at 1 k-point) to 4.4 min (240 atoms, 6 k-points, bands at 12 k-points, cell with vacuum) on 16 vCPUs, summing to 8.2 min.", "HSE06 single point (48 atoms, 12 k-points): 37 s on 32 vCPUs (Intel Xeon).", "HSE06 single point, 3 runs (cell with vacuum): from 1.8 min (96 atoms, 4 k-points) to 3.0 min (144 atoms, 2 k-points) on 16 vCPUs (AMD EPYC), summing to 7.0 min.", "Together these used 32 vCPU-hours.", "These runs were for 5 cuts of its faces together."]}}